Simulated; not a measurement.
{"formula": "AcVO3", "space_group": "Imma", "property": "Bader charges", "method": {"name": "r²SCAN+U (U = 1 eV on V), with Bader's analysis of the density", "program": "our DFT code", "known_error": "In our tests on over 100 crystals, our DFT code's and VASP's mean charges of an element differed by 0.01 e in the median, and by about 0.3 e at most, in perchlorates, where our DFT code's match a calculation with all the electrons."}, "notes": ["A Bader charge is not an oxidation state: in a salt it's usually smaller, and in an alloy it also counts how the atoms share the space.", "Our own script averages the atoms' charges, and gives any maximum of the density on a bond between two like atoms of a non-metal or metalloid to those atoms.", "The values leave out spin–orbit coupling.", "The remaining notes are on the crystal's structure and ground state.", "In our tests on oxides, the gap in r²SCAN with a U missed measured ones by 0.5 eV on average, and was about as often too wide as too narrow.", "r²SCAN+U can choose the wrong magnetic order, or give one to a crystal that really has none."], "values": {"mean_charges_e": {"Ac": 2.26, "V": 1.92, "O": -1.4}, "mean_basin_volumes_Å3": {"Ac": 19.9, "V": 7.5, "O": 11.9}}, "structure": {"cell": {"a": 5.557, "b": 8.036, "c": 5.662}, "sites": [["Ac", "4e", 0, 0.25, 0.5], ["V", "4a", 0, 0, 0], ["O", "4e", 0, 0.25, 0.9476], ["O", "8g", 0.25, 0.0291, 0.25]], "relaxed_in": "r²SCAN+U (U = 1 eV on V)", "starting_structure": "a calculated one from the Alexandria database"}, "ground_state": {"method": "r²SCAN+U", "program": "our DFT code", "energy_above_hull_meV_per_atom": 0, "magnetic_order": "antiferromagnetic"}, "run_times": {"this_property": ["Our DFT code, r²SCAN+U single point with Bader charges (20 atoms, 192 k-points, spin-polarised): 43 s on 16 vCPUs (Intel Xeon)."]}}